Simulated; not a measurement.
{"formula": "YAu4Bi", "space_group": "P6/mmm", "property": "relaxed structure and formation energy", "method": {"name": "r²SCAN", "program": "our DFT code", "known_error": "On alloys and other crystals with few anions or none in our tests, it missed measured formation enthalpies by 0.05 eV per atom and volumes by 1.5% on average. Its competing phases and elements may have used any of our builds. Put on one zero, their energies agreed within 0.13 meV per atom in nine of ten, but about one magnetic run in fifty ended in another state."}, "notes": ["A learned potential took the relaxation's first steps, and DFT finished it. No distortion of lower symmetry was looked for, except any that an order of spins or orbitals brings, so the crystal may be unstable against one.", "The values with spin–orbit coupling rest on a further run, with no atom moved. All the others leave it out. In our tests on six compounds, our DFT code and VASP differed by 0.01 eV per atom on average in the coupling's effect on the formation energy.", "The hull is built from a list of measured and predicted phases of these elements, in the same method. Most of those were relaxed by a learned potential and then loosely by DFT, which in a few left the potential's cell as it was.", "In our tests the cohesive energies of 22 transition metals missed by 0.4 eV per atom on average, and a compound carries its elements' errors in proportion.", "Without spin–orbit coupling, which lowers free atoms of Tl, Pb, Bi and Po, the cohesive energy is too high.", "The states at the Fermi level are averaged over about 0.1 eV.", "The formation energy is relative to hcp Y (ferromagnetic in r²SCAN, unlike the real metal; the moments lower that metal by about 40 meV per Y atom), fcc Au and rhombohedral Bi.", "Our list of phases has no other structure of this formula, so none was compared."], "structure": {"cell": {"a": 4.819, "c": 6.412}, "sites": [["Y", "1a", 0, 0, 0], ["Au", "4h", "1/3", "2/3", 0.2329], ["Bi", "1b", 0, 0, 0.5]], "relaxed_in": "r²SCAN", "before_relaxation": {"source": "a calculated one from the Alexandria database", "space_group": "P6/mmm", "cell": {"a": 4.868, "c": 6.419}, "sites": [["Y", "1a", 0, 0, 0], ["Au", "4h", "1/3", "2/3", 0.2354], ["Bi", "1b", 0, 0, 0.5]]}}, "values": {"formation_energy_eV_per_atom": -0.445, "energy_above_hull_meV_per_atom": 72, "cohesive_energy_eV_per_atom": 3.79, "band_gap_eV": 0.0, "states_at_fermi_level_per_eV_per_atom": 0.39, "unenhanced_sommerfeld_coefficient_mJ_per_K2_per_mol_of_atoms": 0.92, "density_g_per_cm3": 13.98, "volume_Å3_per_atom": 21.49, "magnetic_order": "none", "formation_energy_with_spin_orbit_eV_per_atom": -0.428, "band_gap_with_spin_orbit_eV": 0.0, "states_at_fermi_level_with_spin_orbit_per_eV_per_atom": 0.42, "dimensions_of_bonding": 3, "is_polar": false, "nearest_neighbours_Å": {"Au–Au": 2.78, "Y–Au": 3.16, "Y–Bi": 3.21}, "neighbours": {"Y": "12 Au at 3.16 Å and 2 Bi at 3.21 Å", "Au": "5 Au (3 at 2.78, 1 at 2.99 and 1 at 3.43 Å), 3 Y at 3.16 Å and 3 Bi at 3.27 Å", "Bi": "2 Y at 3.21 Å and 12 Au at 3.27 Å"}, "lowest_mixture_of_other_formulas": [{"formula": "YAu4", "space_group": "I4/m", "share_of_atoms": 0.833, "formation_energy_eV_per_atom": -0.62, "structure_is_by_analogy": true}, {"formula": "Bi", "share_of_atoms": 0.167}], "energy_above_that_mixture_meV_per_atom": 72}, "notes_on_the_results": {"notes": ["No lower state came from starting with parallel spins."]}, "run_times": {"relaxation_and_ground_state": ["The learned potential PET-MAD, first guess at the structure, which DFT may not use (6 atoms): 10 s on 4 vCPUs (AMD EPYC).", "Our DFT code, r²SCAN single point, 5 runs (6 atoms): from 6 s (384 k-points, light settings) to 10 s (800 k-points) on 4 vCPUs (AMD EPYC), summing to 44 s.", "Our DFT code, r²SCAN relaxation (6 atoms, 384 k-points, 6 steps): 11 s on 4 vCPUs (AMD EPYC).", "Our DFT code, r²SCAN relaxation (6 atoms, 800 k-points, 5 steps): 9 s on 16 vCPUs (AMD EPYC).", "Our DFT code, r²SCAN single point with band energies (6 atoms, 384 k-points, bands at 152 k-points): 14 s on 4 vCPUs (AMD EPYC).", "Our DFT code, r²SCAN single point with density of states (6 atoms, 180 k-points, 1,440-point k-mesh for the density of states): 15 s on 4 vCPUs (AMD EPYC).", "Our DFT code, r²SCAN+SOC single point with density of states (6 atoms, 180 k-points, 1,440-point k-mesh for the density of states): 12 s on 16 vCPUs (AMD EPYC).", "Together these used 12 vCPU-minutes."]}}